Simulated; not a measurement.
{"formula": "NpPtPH", "space_group": "P3m1", "property": "optical response and colour of a metal", "method": {"name": "r²SCAN", "program": "dft", "known_error": "In our tests on 21 metals, its reflectance near 633 nm missed the measured one by 4 percentage points in the median, but by 19 to 28 in copper, TiN and AuAl₂, and in an earlier test by 38 in VN."}, "notes": ["The spectrum is that of independent particles, without local fields or spin–orbit coupling. The free electrons' damping isn't calculated, but taken as 0.1 eV. The transitions between bands are smeared by 0.1 eV, and their lifetimes, which would smooth peaks and dips, are left out.", "A reflectance is a flat surface's at normal incidence, and the colour is that of its mirror reflection in daylight. They and ε are means over polarisations. The film is free-standing and has that mean ε, and the sunlight is AM1.5G. The sphere is far smaller than the wavelength, and a value for a range is a mean over photon energy. The dip is the lowest clear local minimum from 390 to 750 nm, and its place is only rough.", "These are the figures of the magnetic order that is given, and can change much with that order. The plasma energy and colour can be far off if the moments are false. Correlation, which makes the electrons of a narrow f band heavier, is left out, so the real plasma energies are probably lower. r²SCAN misplaces the f levels of Np, so the transitions from or to them are unreliable.", "The lowest plasmon is taken as the first energy at which ε₁ rises through zero with an ε₂ under 2, or under 5 if that zero is sharp. The strongest peak of energy loss can lie far higher. Over 8 eV ε₁ often grazes zero, so the plasmon can be many eV wide, and another zero could have counted. Its energy hasn't been tested against measurement.", "The remaining notes are on the crystal's structure and ground state.", "A partly filled 5f shell has several states in r²SCAN, and a calculation can end in one that is up to 0.1 eV per atom above the lowest, with another gap and another ranking of the magnetic orders. In our tests, r²SCAN's volumes for metals with moments on uranium, plutonium or americium ran from 6% too small to 15% too large.", "The ground state's moments on neptunium are the spins alone, without the orbital moments that spin–orbit coupling brings. The real moments on neptunium, and their order, may be quite different, and in many such metals they vanish.", "DFT can miss strong correlation in the 5f bands of neptunium, so the real states at the Fermi level may be quite different.", "r²SCAN can give a metal moments that are too large, or that the real one lacks, and can choose the wrong order."], "structure": {"cell": {"a": 4.22, "c": 3.955}, "sites": [["Np", "1a", 0, 0, 0], ["Pt", "1b", "1/3", "2/3", 0.4864], ["P", "1c", "2/3", "1/3", 0.5462], ["H", "1b", "1/3", "2/3", 0.0247]], "relaxed_in": "r²SCAN", "starting_structure": "a calculated one from the Alexandria database"}, "values": {"unscreened_plasma_energy_of_free_electrons_eV": 4.12, "least_unscreened_plasma_energy_over_polarisations_eV": 2.92, "polarisation_of_plasmon_and_onset": "along c", "lowest_plasmon_eV": 16.63, "interband_onset_eV": null, "reflectance_percent": {"450 nm": 39, "550 nm": 37, "633 nm": 41, "650 nm": 42}, "permittivity_at_633_nm": {"ε1": 4.8, "ε2": 12}, "dip_in_reflectance": {"wavelength_nm": 520, "reflectance_percent": 37}, "interband_ε2": {"0.5 eV": 21, "0.75 eV": 20, "1 eV": 15, "1.25 eV": 12, "1.5 eV": 11, "2 eV": 11, "3 eV": 12, "5 eV": 8.4}, "colour_CIELAB": {"L*": 68, "a*": 4, "b*": -1, "C*": 4}, "sunlight_absorbed_by_an_opaque_piece_percent": 53, "daylight_through_a_10_nm_film_percent": 40, "width_of_hyperbolic_range_eV": 0.0, "absorption_of_a_small_sphere_in_water_um2_per_um3": {"400 to 700 nm": 13, "700 to 1350 nm": 7.1}, "mean_interband_ε2_from_800_to_2500_nm": 16}, "ground_state": {"method": "r²SCAN", "program": "dft", "energy_above_hull_meV_per_atom": 0, "magnetic_order": "ferromagnetic"}, "notes_on_the_results": {"notes": ["The free electrons' plasma energy is 4.12 eV (2.9 across c and 5.8 along c). The plasmon is given for light polarised along c, where the crystal conducts best. That polarisation's ε₁ first rises through zero at 2.00 eV, but with an ε₂ of 9.6 that is too damped to count as a plasmon. The lowest zero that is sharp, or has little loss, is the plasmon at 16.63 eV.", "Up to 8 eV, the mean ε₂ of the transitions between bands has a local peak of 14 at 3.4 eV. For light polarised along c, the ε₂ of the transitions between bands is already over 1 at 0.3 eV, the lowest energy that is looked at, so no onset is given. A clear window, in which it stays under 1 just above the plasmon, is looked for only where the plasmon lies under 5 eV.", "At 633 nm, by axis, ε is 7.2 + 12i across c and −0.16 + 10i along c. Depending on the polarisation, it reflects 40% across c and 42% along c, a contrast of 2 points.", "The absorption of a small sphere of it in water has no strong, clear peak between 0.5 and 5 eV, but rises to 45 μm² per μm³ by 5 eV. The sphere's plasmon needs ε₁ near −3.5 and a small ε₂.", "From 0.57 eV to 2.00 eV, ε₁ is negative for one polarisation and positive for another, and that is the widest of several such stretches. But to count as hyperbolic it has to be larger in size than ε₂ in both, and no such range is 0.05 eV wide. Within that stretch it comes nearest at 1.40 eV, where ε is 11 + 13i across c and −12 + 9.4i along c.", "The remaining notes are on the crystal's structure and ground state.", "Spin–orbit coupling takes the ground state's density of states at the Fermi level from 0.29 to 0.36 per eV per atom."]}, "run_times": {"this_property": ["r²SCAN single point with independent-particle optics (4 atoms, 4,608 k-points, 37 empty bands, k·p interpolation between the k-points, spin-polarised): 5.9 min on 16 vCPUs (Intel Xeon)."]}}